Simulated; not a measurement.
{"formula": "VFe2AlB4", "space_group": "Pmmm", "property": "Bader charges", "method": {"name": "r²SCAN, with Bader's analysis of the density", "program": "our DFT code", "known_error": "In our tests on over 100 crystals, our DFT code's and VASP's mean charges of an element differed by 0.01 e in the median, and by about 0.3 e at most, in perchlorates, where our DFT code's match a calculation with all the electrons."}, "notes": ["Sites are numbered by element in the order of the structure's list, and are given only where an element's atoms differ by 0.05 e or more.", "A Bader charge is not an oxidation state: in a salt it's usually smaller, and in an alloy it also counts how the atoms share the space.", "Our own script averages the atoms' charges, and gives any maximum of the density on a bond between two like atoms of a non-metal or metalloid to those atoms.", "Electrons between the atoms, as in an electride, count as an atom's unless the density has a maximum there.", "The remaining notes are on the crystal's structure and ground state.", "r²SCAN puts the magnetic metals Cr, Fe and Co too low in energy beside many of their compounds, so one that has been made can seem unstable, most of all where that element is among its competing phases.", "r²SCAN can give a metal moments that are too large, or that the real one lacks, and can choose the wrong order."], "structure": {"cell": {"a": 2.929, "b": 2.929, "c": 8.005}, "sites": [["V", "1a", 0, 0, 0], ["Fe", "2r", 0, 0.5, 0.2996], ["Al", "1d", 0.5, 0, 0.5], ["B", "2s", 0.5, 0, 0.2232], ["B", "2t", 0.5, 0.5, 0.1088]], "relaxed_in": "r²SCAN", "starting_structure": "a calculated one, made by putting other elements into a structure from the Materials Project or the Crystallography Open Database and relaxing it with the learned potential PET-OMat"}, "values": {"mean_charges_e": {"V": 1.33, "Fe": -0.08, "Al": 1.87, "B": -0.76}, "charges_of_unlike_sites_e": {"B1": -0.92, "B2": -0.59}, "mean_basin_volumes_Å3": {"V": 7.6, "Fe": 11.6, "Al": 6.1, "B": 7.9}}, "ground_state": {"method": "r²SCAN", "program": "our DFT code", "energy_above_hull_meV_per_atom": 3, "magnetic_order": "antiferromagnetic"}, "run_times": {"this_property": ["Our DFT code, r²SCAN single point with Bader charges (16 atoms, 676 k-points, spin-polarised): 40 s on 16 vCPUs (AMD EPYC)."]}}